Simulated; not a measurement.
{"formula": "Ca3Ir6P5", "space_group": "Pmmn", "property": "orbital make-up of the electronic states", "method": {"name": "r²SCAN, with Löwdin's projections of the states", "program": "our DFT code", "known_error": "In our tests on 61 crystals, our DFT code and VASP agreed within 0.05 eV on a centre and 1 point on a share nine times in ten, but another choice of orbitals often changes a share by 10 to 60% of itself, and typically moves a centre by 0.1 eV, or by 0.3 for an early metal's d and 0.7 for a metal's p."}, "notes": ["Our DFT code projects the states on free atoms' orbitals, made orthogonal by Löwdin's method, and our own script averages over energy, so counts and shares are approximate.", "A shell's centre is the mean energy of the middle 80% of its filled states, over all its element's atoms, and its marks are the means around their 10% and 90% points. Its count includes its share of the bonds, so a formally empty shell has one too.", "Energies are from the Fermi level, and states are counted down to −12 eV, or −17 for P 3p. A shell may have gaps between its marks, so its centre is a mean and needn't be a level. Weight in a distant band can pull a mark far out, and the centre too.", "Densities of states are of both spins, and are converged to about 5%, except beside narrow peaks and in dips. Those at the Fermi level are averaged over about 0.1 eV, so beside a steep edge they take in its tail.", "The rest of the states lies in shells that aren't named, such as most elements' outer s, or in no orbital, as between the atoms. Most metals' empty p shells aren't projected on, so their neighbours' counts and shares take in part of that weight.", "The empty d shell of Ca is projected on for the shares, and not for the counts.", "The d shell of Ca is wide enough to take in part of the neighbours' states, so its weight at the Fermi level can be too high.", "These states are calculated without spin–orbit coupling, which would split Ir 5d."], "structure": {"origin_choice": 2, "cell": {"a": 3.839, "b": 12.099, "c": 9.92}, "sites": [["Ca", "2a", 0.25, 0.25, 0.2293], ["Ca", "4e", 0.25, 0.6035, 0.2559], ["Ir", "2b", 0.25, 0.75, 0.0126], ["Ir", "2b", 0.25, 0.75, 0.5324], ["Ir", "4e", 0.25, 0.0808, 0.4758], ["Ir", "4e", 0.25, 0.5461, 0.891], ["P", "2a", 0.25, 0.25, 0.5988], ["P", "4e", 0.25, 0.13, 0.9761], ["P", "4e", 0.25, 0.5755, 0.6602]], "relaxed_in": "r²SCAN", "starting_structure": "a calculated one from the Alexandria database"}, "values": {"filled_shells": {"Ir 5d": {"electrons_per_atom": 8.0, "centre_eV": -3.66, "lower_mark_eV": -6.5, "upper_mark_eV": -1.4}, "P 3p": {"electrons_per_atom": 3.7, "centre_eV": -5.36, "lower_mark_eV": -7.6, "upper_mark_eV": -1.5}}, "states_at_the_fermi_level_per_eV_per_atom": 0.33, "mean_states_per_eV_per_atom_in_ranges_from_the_fermi_level": {"−1.5 to 0 eV": 0.4, "−0.3 to 0 eV": 0.28, "0 to 0.3 eV": 0.4, "0 to 1.5 eV": 0.47}, "shares_at_the_fermi_level_percent": {"Ir 5d": 46, "P 3p": 26, "Ca 3d": 14, "the rest": 13}, "states_at_the_fermi_level_per_eV_per_atom_of_its_element": {"Ca 3d": 0.22, "Ir 5d": 0.36, "P 3p": 0.24}}, "ground_state": {"method": "r²SCAN", "program": "our DFT code", "energy_above_hull_meV_per_atom": 80, "magnetic_order": "none"}, "notes_on_the_results": {"notes": ["Within 1.5 eV of the Fermi level the density of states, per eV and atom and averaged over about 0.1 eV, is highest (0.66) at +1.15 eV. Within 1.5 eV of the Fermi level it is lowest (0.27) at −0.15 eV."]}, "run_times": {"this_property": ["Our DFT code, r²SCAN single point with density of states, 2 runs (28 atoms, 108 k-points, 714-point k-mesh for the density of states): 2.0 to 2.3 min each on 16 vCPUs (Intel Xeon).", "Of these, the runs added for the analysis of the shells (methods run: r²SCAN) used 37 vCPU-minutes.", "Of these, the runs added for the analysis of the Fermi level (methods run: r²SCAN) used 32 vCPU-minutes.", "A calculation may also rest on runs that weren't added for it."]}}